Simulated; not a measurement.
{"formula": "Hf2Ga2Al", "space_group": "C2/m", "property": "optical response and colour of a metal", "method": {"name": "r²SCAN", "program": "dft", "known_error": "In our tests on 21 metals, its reflectance near 633 nm missed the measured one by 4 percentage points in the median, but by 19 to 28 in copper, TiN and AuAl₂, and in an earlier test by 38 in VN."}, "notes": ["The spectrum is that of independent particles, without local fields or spin–orbit coupling. The free electrons' damping isn't calculated, but taken as 0.1 eV. The transitions between bands are smeared by 0.1 eV, and their lifetimes, which would smooth peaks and dips, are left out.", "A reflectance is a flat surface's at normal incidence, and the colour is that of its mirror reflection in daylight. They and ε are means over polarisations. The film is free-standing and has that mean ε, and the sunlight is AM1.5G. The sphere is far smaller than the wavelength, and a value for a range is a mean over photon energy.", "The lowest plasmon is taken as the first energy at which ε₁ rises through zero with an ε₂ under 2, or under 5 if that zero is sharp. The strongest peak of energy loss can lie far higher. Over 8 eV ε₁ often grazes zero, so the plasmon can be many eV wide, and another zero could have counted. Its energy hasn't been tested against measurement."], "structure": {"cell": {"a": 10.269, "b": 3.933, "c": 9.745, "beta": 115.94}, "sites": [["Hf", "4i", 0.0132, 0, 0.1815], ["Hf", "4i", 0.1921, 0, 0.6093], ["Ga", "4i", 0.3642, 0, 0.9396], ["Ga", "4i", 0.4611, 0, 0.6031], ["Al", "4i", 0.2936, 0, 0.1693]], "relaxed_in": "r²SCAN", "starting_structure": "a calculated one from the Alexandria database"}, "values": {"unscreened_plasma_energy_of_free_electrons_eV": 3.47, "least_unscreened_plasma_energy_over_polarisations_eV": 2.71, "polarisation_of_plasmon_and_onset": "in the direction in which the crystal conducts best", "lowest_plasmon_eV": 16.58, "interband_onset_eV": null, "reflectance_percent": {"450 nm": 48, "550 nm": 50, "633 nm": 52, "650 nm": 52}, "permittivity_at_633_nm": {"ε1": 5.1, "ε2": 23}, "interband_ε2": {"0.5 eV": 50, "0.75 eV": 36, "1 eV": 25, "1.25 eV": 24, "1.5 eV": 23, "2 eV": 22, "3 eV": 17, "5 eV": 11}, "colour_CIELAB": {"L*": 76, "a*": 1, "b*": 3, "C*": 3}, "sunlight_absorbed_by_an_opaque_piece_percent": 46, "daylight_through_a_10_nm_film_percent": 23, "width_of_hyperbolic_range_eV": 0.0, "absorption_of_a_small_sphere_in_water_um2_per_um3": {"400 to 700 nm": 12, "700 to 1350 nm": 5.2}, "mean_interband_ε2_from_800_to_2500_nm": 30}, "ground_state": {"method": "r²SCAN", "program": "dft", "energy_above_hull_meV_per_atom": 32, "magnetic_order": "none"}, "notes_on_the_results": {"notes": ["The free electrons' plasma energy is 3.47 eV (4.2 nearly perpendicular to the ab plane, 3.3 at 8° from a and 2.7 along b). The plasmon is given for light polarised in the direction in which the crystal conducts best. That polarisation's ε₁ first rises through zero at 1.23 eV, but with an ε₂ of 19 that is too damped to count as a plasmon. The lowest zero that is sharp, or has little loss, is the plasmon at 16.58 eV.", "For light polarised in the direction in which the crystal conducts best, the ε₂ of the transitions between bands is already over 1 at 0.3 eV, the lowest energy that is looked at, so no onset is given. A clear window, in which it stays under 1 just above the plasmon, is looked for only where the plasmon lies under 5 eV.", "At 633 nm, depending on the polarisation, the reflectance runs from 48 to 55%, a contrast of 7 points.", "The absorption of a small sphere of it in water has no strong, clear peak between 0.5 and 5 eV, but rises to 45 μm² per μm³ by 5 eV. The sphere's plasmon needs ε₁ near −3.5 and a small ε₂.", "From 2.97 eV to 4.20 eV, ε₁ is negative for one polarisation and positive for another, and that is the widest of several such stretches. But to count as hyperbolic it has to be larger in size than ε₂ in both, and no such range is 0.05 eV wide. Within that stretch it comes nearest at 3.60 eV, where ε is −2.4 + 15i at 7° from a and 2.7 + 16i nearly perpendicular to the ab plane.", "The remaining notes are on the crystal's structure and ground state.", "The crystal lies 32 meV per atom above another structure of this formula, one from OQMD in space group Fdd2."]}, "run_times": {"this_property": ["r²SCAN single point with independent-particle optics (10 atoms, 400 k-points, 100-point k-mesh for the optics, 155 bands, k·p interpolation between the k-points): 43 s on 16 vCPUs (Intel Xeon)."]}}